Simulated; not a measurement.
{"series": "Ions by the loss of Br from PCl₃₋ₙBrₙ, in the gas", "what_changes": "the number of Cl ligands that Br replaces, n", "about": "These values are gathered from the members' own records, and the series may have further members that aren't given here. A pair of members is compared in the methods that have both. The methods disagree on it if two put it in opposite orders, each by more than any stated margin, and it's otherwise too close to tell if one is within that margin. Signs are counted likewise. A percentage is null where the mean size is within the margin. Agreement between methods doesn't show that they're right.", "quantities": [{"quantity": "the threshold at 0 K of dissociative attachment, with the electron on what is lost, in eV", "methods_and_checks": ["A threshold is the least energy that an electron has to bring for the parts at rest, with no barrier or resonance calculated, and a negative one means that the step gives out energy. Single points in PySCF, in a triple-zeta basis with diffuse functions (quadruple zeta for CCSD(T)), on ωB97X-D3(BJ) structures, with a shared spin–orbit shift and, unless the value is vertical, zero-point energy. A member may never have been made. Each ion has the lowest form that any start reached. Other isomers weren't searched for, and may lie lower. Thresholds of attachment aren't checked against measurements."], "members": [{"member": "e⁻ + PCl2Br → PCl2 + Br⁻", "ωB97M-V": -0.65, "PBE0-D3(BJ)": -0.65, "r²SCAN-D4": -0.71, "B2GP-PLYP-D3(BJ)": -0.68, "CCSD(T)": -0.7}, {"member": "e⁻ + PClBr2 → PClBr + Br⁻", "ωB97M-V": -0.67, "PBE0-D3(BJ)": -0.67, "r²SCAN-D4": -0.73, "B2GP-PLYP-D3(BJ)": -0.69, "CCSD(T)": -0.73}, {"member": "e⁻ + PBr3 → PBr2 + Br⁻", "ωB97M-V": -0.7, "PBE0-D3(BJ)": -0.69, "r²SCAN-D4": -0.76, "B2GP-PLYP-D3(BJ)": -0.71, "CCSD(T)": -0.75}], "agreement": {"margin": 0.05, "all methods": {"on_each_member's_sign": {"agree": 3, "disagree": 0}, "on_each_pair's_order": {"agree": 0, "disagree": 0, "too_close_to_tell": 3}}, "PBE0-D3(BJ) against ωB97M-V": {"on_each_member's_sign": {"agree": 3, "disagree": 0}, "on_each_pair's_order": {"agree": 0, "disagree": 0, "too_close_to_tell": 3}, "mean_difference": 0.00333, "mean_absolute_difference_as_percent_of_the_mean_size": 0.5, "mean_absolute_difference_in_changes_between_members_as_percent_of_their_mean_size": null}, "r²SCAN-D4 against ωB97M-V": {"on_each_member's_sign": {"agree": 3, "disagree": 0}, "on_each_pair's_order": {"agree": 0, "disagree": 0, "too_close_to_tell": 3}, "mean_difference": -0.06, "mean_absolute_difference_as_percent_of_the_mean_size": 8.9, "mean_absolute_difference_in_changes_between_members_as_percent_of_their_mean_size": null}, "B2GP-PLYP-D3(BJ) against ωB97M-V": {"on_each_member's_sign": {"agree": 3, "disagree": 0}, "on_each_pair's_order": {"agree": 0, "disagree": 0, "too_close_to_tell": 3}, "mean_difference": -0.02, "mean_absolute_difference_as_percent_of_the_mean_size": 3.0, "mean_absolute_difference_in_changes_between_members_as_percent_of_their_mean_size": null}, "CCSD(T) against ωB97M-V": {"on_each_member's_sign": {"agree": 3, "disagree": 0}, "on_each_pair's_order": {"agree": 0, "disagree": 0, "too_close_to_tell": 3}, "mean_difference": -0.0533, "mean_absolute_difference_as_percent_of_the_mean_size": 7.9, "mean_absolute_difference_in_changes_between_members_as_percent_of_their_mean_size": null}}}, {"quantity": "the threshold at 0 K of dissociative ionisation, in eV", "methods_and_checks": ["A threshold is the least energy that an electron has to bring for the parts at rest, with no barrier or resonance calculated, and a negative one means that the step gives out energy. Single points in PySCF, in a triple-zeta basis with diffuse functions (quadruple zeta for CCSD(T)), on ωB97X-D3(BJ) structures, with a shared spin–orbit shift and, unless the value is vertical, zero-point energy. A member may never have been made. Each ion has the lowest form that any start reached. Other isomers weren't searched for, and may lie lower. The check that follows covers only the members that are marked as within it. On 16 measured thresholds of dissociative ionisation (of halomethanes, three hydrides and three carbonyls), ωB97M-V is off by a mean of 0.25 eV (2.1%), which passes the limit of 3% that was set beforehand, as do its trends."], "members": [{"member": "e⁻ + PCl2Br → PCl2⁺ + Br + 2 e⁻", "ωB97M-V": 11.07, "PBE0-D3(BJ)": 11.31, "r²SCAN-D4": 11.31, "B2GP-PLYP-D3(BJ)": 11.15, "CCSD(T)": 11.15}, {"member": "e⁻ + PBr3 → PBr2⁺ + Br + 2 e⁻", "ωB97M-V": 10.9, "PBE0-D3(BJ)": 11.06, "r²SCAN-D4": 11.04, "B2GP-PLYP-D3(BJ)": 10.92, "CCSD(T)": 10.92}], "agreement": {"margin": 0.05, "all methods": {"on_each_member's_sign": {"agree": 2, "disagree": 0}, "on_each_pair's_order": {"agree": 1, "disagree": 0}}, "PBE0-D3(BJ) against ωB97M-V": {"on_each_member's_sign": {"agree": 2, "disagree": 0}, "on_each_pair's_order": {"agree": 1, "disagree": 0}, "mean_difference": 0.2, "mean_absolute_difference_as_percent_of_the_mean_size": 1.8, "mean_absolute_difference_in_changes_between_members_as_percent_of_their_mean_size": 47.1}, "r²SCAN-D4 against ωB97M-V": {"on_each_member's_sign": {"agree": 2, "disagree": 0}, "on_each_pair's_order": {"agree": 1, "disagree": 0}, "mean_difference": 0.19, "mean_absolute_difference_as_percent_of_the_mean_size": 1.7, "mean_absolute_difference_in_changes_between_members_as_percent_of_their_mean_size": 58.8}, "B2GP-PLYP-D3(BJ) against ωB97M-V": {"on_each_member's_sign": {"agree": 2, "disagree": 0}, "on_each_pair's_order": {"agree": 1, "disagree": 0}, "mean_difference": 0.05, "mean_absolute_difference_as_percent_of_the_mean_size": 0.5, "mean_absolute_difference_in_changes_between_members_as_percent_of_their_mean_size": 35.3}, "CCSD(T) against ωB97M-V": {"on_each_member's_sign": {"agree": 2, "disagree": 0}, "on_each_pair's_order": {"agree": 1, "disagree": 0}, "mean_difference": 0.05, "mean_absolute_difference_as_percent_of_the_mean_size": 0.5, "mean_absolute_difference_in_changes_between_members_as_percent_of_their_mean_size": 35.3}}}, {"quantity": "the threshold at 0 K of dissociative attachment, with the electron on what remains, in eV", "methods_and_checks": ["A threshold is the least energy that an electron has to bring for the parts at rest, with no barrier or resonance calculated, and a negative one means that the step gives out energy. Single points in PySCF, in a triple-zeta basis with diffuse functions (quadruple zeta for CCSD(T)), on ωB97X-D3(BJ) structures, with a shared spin–orbit shift and, unless the value is vertical, zero-point energy. A member may never have been made. Each ion has the lowest form that any start reached. Other isomers weren't searched for, and may lie lower. Thresholds of attachment aren't checked against measurements."], "members": [{"member": "e⁻ + PCl2Br → PCl2⁻ + Br", "ωB97M-V": 0.95, "PBE0-D3(BJ)": 1.14, "r²SCAN-D4": 1.2, "B2GP-PLYP-D3(BJ)": 1.02, "CCSD(T)": 0.92}, {"member": "e⁻ + PBr3 → PBr2⁻ + Br", "ωB97M-V": 0.69, "PBE0-D3(BJ)": 0.88, "r²SCAN-D4": 0.95, "B2GP-PLYP-D3(BJ)": 0.78, "CCSD(T)": 0.64}], "agreement": {"margin": 0.05, "all methods": {"on_each_member's_sign": {"agree": 2, "disagree": 0}, "on_each_pair's_order": {"agree": 1, "disagree": 0}}, "PBE0-D3(BJ) against ωB97M-V": {"on_each_member's_sign": {"agree": 2, "disagree": 0}, "on_each_pair's_order": {"agree": 1, "disagree": 0}, "mean_difference": 0.19, "mean_absolute_difference_as_percent_of_the_mean_size": 23.2, "mean_absolute_difference_in_changes_between_members_as_percent_of_their_mean_size": 0.0}, "r²SCAN-D4 against ωB97M-V": {"on_each_member's_sign": {"agree": 2, "disagree": 0}, "on_each_pair's_order": {"agree": 1, "disagree": 0}, "mean_difference": 0.255, "mean_absolute_difference_as_percent_of_the_mean_size": 31.1, "mean_absolute_difference_in_changes_between_members_as_percent_of_their_mean_size": 3.8}, "B2GP-PLYP-D3(BJ) against ωB97M-V": {"on_each_member's_sign": {"agree": 2, "disagree": 0}, "on_each_pair's_order": {"agree": 1, "disagree": 0}, "mean_difference": 0.08, "mean_absolute_difference_as_percent_of_the_mean_size": 9.8, "mean_absolute_difference_in_changes_between_members_as_percent_of_their_mean_size": 7.7}, "CCSD(T) against ωB97M-V": {"on_each_member's_sign": {"agree": 2, "disagree": 0}, "on_each_pair's_order": {"agree": 1, "disagree": 0}, "mean_difference": -0.04, "mean_absolute_difference_as_percent_of_the_mean_size": 4.9, "mean_absolute_difference_in_changes_between_members_as_percent_of_their_mean_size": 7.7}}}]}